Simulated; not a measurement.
{"formula": "Ba2MnSnTe5", "space_group": "Cmc2_1", "property": "Mössbauer parameters", "of": {"nucleus": "119Sn"}, "method": {"name": "r²SCAN+rVV10", "program": "dft", "known_error": "In our tests its isomer shifts missed 27 measured ones by 0.12 mm/s on average, and its splittings were typically a quarter off, and too large for tin(II)."}, "notes": ["The parameters are for atoms at rest. Velocities are for the γ ray of 23.87 keV. The splitting has the sign of eQVzz, for the excited level's tabulated quadrupole moment Q of −132 mb (Stone, IAEA, INDC(NDS)-0833, 2021).", "The hyperfine field rests on the calculated magnetic order, leaves out its orbital and dipolar parts, and isn't given as a value. At Sb in Pd₂MnSb it was 15% too large (Phys. Rev. C 13, OSTI 7362589).", "The isomer shift is against CaSnO₃ or SnO₂, from the density at the nucleus by a straight line that is fitted to the measured shifts of 27 sites. How well it ranks similar crystals hasn't been tested.", "Spin–orbit coupling is left out, which can move the gradients at and beside Sn and Te. In our tests it moved some heavy elements' by next to nothing, and Bi's in Bi₂Se₃ by over half.", "The gradients are those of the magnetic state, whose order, uneven filling of the orbitals or slight distortion can give a site a gradient or an asymmetry that the structure's symmetry forbids.", "The remaining notes are on the crystal's structure and ground state.", "r²SCAN+rVV10 can give a metal moments that are too large, or that the real one lacks, and can choose the wrong order."], "caution": "The crystal's structure or ground state is in some doubt; see the notes after the results.", "structure": {"cell": {"a": 4.428, "b": 21.179, "c": 13.589}, "sites": [["Ba", "4a", 0, 0.1259, 0], ["Ba", "4a", 0, 0.1276, 0.3794], ["Mn", "4a", 0, 0.2284, 0.7256], ["Sn", "4a", 0, 0.432, 0.1403], ["Te", "4a", 0, 0.0353, 0.7599], ["Te", "4a", 0, 0.2911, 0.3534], ["Te", "4a", 0, 0.3096, 0.0728], ["Te", "4a", 0, 0.3545, 0.6908], ["Te", "4a", 0, 0.4958, 0.964]], "relaxed_in": "r²SCAN+rVV10", "starting_structure": "a calculated one from the Alexandria database"}, "values": {"sites": {"Sn": {"isomer_shift_mm_per_s": 1.99, "quadrupole_splitting_mm_per_s": -0.33, "Vzz_1e21_V_per_m2": 3.71, "asymmetry": 0.61, "Vzz_axis": "along a", "contact_hyperfine_field_T": null}}}, "ground_state": {"method": "r²SCAN+rVV10", "program": "dft", "energy_above_hull_meV_per_atom": 52, "magnetic_order": "antiferromagnetic", "kind_of_order_is_decided_in_this_method": false}, "notes_on_the_results": {"notes": ["At Sn the calculation gives a contact hyperfine field of size 2.0 T.", "By Löwdin's projections, Sn's valence shell holds 1.42 s and 2.26 p electrons, of which the p orbital along the axis of Vzz holds 0.77 electrons, and the two across it 0.75 each on average. These counts move charge from anions to cations, so they compare only between sites with like neighbours, and to about 0.03 electron. In our tests an imbalance of under 0.2 electron followed the gradient poorly. In a few test crystals an s electron was worth about +3.6 mm/s of shift, and a p electron −0.4.", "The remaining notes are on the crystal's structure and ground state.", "The magnetic order is undecided, since the lowest states are too close to rank with confidence.", "The ground state's bands, in r²SCAN+rVV10, touch or overlap only slightly, and that functional can close a real gap.", "Spin–orbit coupling takes the ground state's density of states at the Fermi level from 0.08 to 0.05 per eV per atom."]}, "run_times": {"this_property": ["r²SCAN+rVV10 single point with electric field gradients, 2 runs (36 atoms, spin-polarised): 3.0 min (40 k-points) and 7.2 min (90 k-points) on 16 vCPUs (AMD EPYC).", "r²SCAN+rVV10 single point (36 atoms, 72 k-points, spin-polarised): 6.2 min on 16 vCPUs (AMD EPYC).", "Together these used 4.4 vCPU-hours."]}}